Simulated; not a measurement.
{"formula": "KBa2IrO4", "space_group": "I4/mmm", "property": "altermagnetism and spin splitting", "method": {"name": "r²SCAN", "program": "dft", "known_error": "Its classing of a given order agreed with a second analysis for all 137 antiferromagnets in our tests, so it is as sure as the calculated order and structure."}, "notes": ["These values belong to the calculated collinear order, which may well not be the real one, and another order would have others.", "In the calculated order, spins are opposed in half of the Ir–Ir pairs at 5.72 Å and in all at 6.30 Å. The real crystal's pattern can be another.", "The values leave out spin–orbit coupling.", "The remaining notes are on the crystal's structure and ground state.", "The magnetic orders were compared without spin–orbit coupling, which is strong on Ir, and can change which is lowest.", "r²SCAN can choose the wrong magnetic order, or give one to a crystal that really has none."], "caution": "The crystal's structure or ground state is in some doubt; see the notes after the results.", "values": {"is_altermagnet": false, "largest_spin_moment_within_a_sphere_μB": 0.85}, "structure": {"cell": {"a": 6.297, "c": 7.185}, "sites": [["K", "2a", 0, 0, 0], ["Ba", "4d", 0, 0.5, 0.25], ["Ir", "2b", 0, 0, 0.5], ["O", "8h", 0.2799, 0.2799, 0]], "relaxed_in": "r²SCAN", "starting_structure": "a calculated one from the Alexandria database"}, "ground_state": {"method": "r²SCAN", "program": "dft", "energy_above_hull_meV_per_atom": 18, "magnetic_order": "antiferromagnetic"}, "notes_on_the_results": {"notes": ["It isn't an altermagnet, since a translation takes one spin's atoms to the other's, which makes the two spins' bands the same at every k-point. None of the orders that were searched is one.", "The remaining notes are on the crystal's structure and ground state.", "In its magnetic order, a distortion strains the crystal by up to 1.8% and shifts atoms by up to 0.03 Å, which is averaged out in the structure that is given.", "Without a U, the gap in r²SCAN of a compound with moments on an open d shell can be several times too narrow."]}}